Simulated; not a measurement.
{"formula": "La3Ag2In", "space_group": "P4/mmm", "property": "electric field gradients and quadrupole couplings", "method": {"name": "r²SCAN", "program": "dft", "known_error": "In our tests on 74 crystals, 83 quadrupole couplings of various elements lay typically 10% from the measured ones, and within 25% four times in five, though small ones can be far off."}, "notes": ["The gradients are for atoms at rest. Vzz is the tensor's principal value of largest size. A coupling is the size of eQVzz/h, for the isotope's tabulated quadrupole moment Q (Stone, IAEA, INDC(NDS)-0833, 2021). A site's number counts its element's sites in the structure's order.", "Spin–orbit coupling is left out, which can move the gradients at and beside In. In our tests it moved some heavy elements' by next to nothing, and Bi's in Bi₂Se₃ by over half."], "caution": "Some of these results are doubtful; see the notes after them.", "values": {"sites": {"La1": {"Vzz_1e21_V_per_m2": -2.15, "asymmetry": 0.0, "isotope": "139La", "quadrupole_coupling_size_MHz": 10.7, "highest_NQR_line_MHz": 2.29}, "La2": {"Vzz_1e21_V_per_m2": -0.78, "asymmetry": 0.0, "isotope": "139La", "quadrupole_coupling_size_MHz": 3.88, "highest_NQR_line_MHz": 0.831}, "Ag": {"Vzz_1e21_V_per_m2": 0.9, "asymmetry": 0.0}, "In": {"Vzz_1e21_V_per_m2": -8.25, "asymmetry": 0.0, "Vzz_axis": "along c", "isotope": "115In", "quadrupole_coupling_size_MHz": 154, "highest_NQR_line_MHz": 25.7}}}, "structure": {"cell": {"a": 3.828, "c": 11.806}, "sites": [["La", "1a", 0, 0, 0], ["La", "2g", 0, 0, 0.3235], ["Ag", "2h", 0.5, 0.5, 0.1596], ["In", "1d", 0.5, 0.5, 0.5]], "relaxed_in": "r²SCAN", "starting_structure": "a calculated one from the Alexandria database"}, "ground_state": {"method": "r²SCAN", "program": "dft", "energy_above_hull_meV_per_atom": 17, "magnetic_order": "none"}, "notes_on_the_results": {"notes": ["By Löwdin's projections, In's p orbital along the axis of Vzz holds 0.86 electrons, and the two across it 0.69 each on average. These counts move charge from anions to cations, so they compare only between sites with like neighbours, and to about 0.03 electron. In our tests an imbalance of under 0.2 electron followed the gradient poorly.", "At La1, La2 and Ag, a coarser mesh of k-points may change the gradient by up to a quarter, or by 0.04 × 10²¹ V/m² where it is small."]}, "run_times": {"this_property": ["r²SCAN single point with electric field gradients (6 atoms, 2,250 k-points): 14 s on 16 vCPUs (AMD EPYC).", "r²SCAN single point with electric field gradients (6 atoms, 1,152 k-points): 26 s on 4 vCPUs (AMD EPYC).", "r²SCAN single point (6 atoms, 486 k-points): 17 s on 4 vCPUs (AMD EPYC).", "Together these used 6.6 vCPU-minutes."]}}